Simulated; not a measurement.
{"formula": "Pb2ZrTiO6", "space_group": "I4mm", "property": "core-level shift in X-ray photoemission", "of": {"line": "Zr 3d", "reference": "zirconium, in space group 194"}, "method": {"name": "r²SCAN without spin–orbit coupling, with a core electron taken out of one atom in a supercell of 80 atoms, and the valence electrons relaxed (ΔSCF). Our own script subtracts the reference crystal's result", "program": "VASP 6.6.1, with our DFT code and pydefect 0.10.1 for a charged supercell's images", "known_error": "In our tests on 16 lines of oxides with a gap, 11 shifts were 0.4 to 1.5 eV above the measured ones, by 1.1 on average, and the others, which were Ti's and those of the narrow-gap Bi₂O₂Se, were up to 0.8 below them."}, "notes": ["The hole leaves the supercell charged. The screening part includes a correction of +0.34 eV for its periodic images, with the electrons' permittivity of 5.8 to 6.1 that our DFT code gives in r²SCAN.", "Counted from the valence band's top, as the known error's measurements of such crystals are too, a shift tells as much of that top as of the atom's charge. Counted from the Fermi level, as most spectra are, the line would lie higher by up to that top's real distance from the conduction band. The top is r²SCAN's, whose error differs between kinds of state, so a small shift between two crystals with unlike tops may be the functional's.", "A positive shift is a higher binding energy than the reference's. The initial-state part is from the level's depth in the ground state, and the screening part is positive where the hole is screened less well than in the reference. Satellites, vibrations and surfaces are left out.", "The level's depth is from the crystal's own cell, and the screening part from two runs of the supercell with the same settings, with the hole and without. There the hole's atom is a species of its own, and the others may have softer PAW files.", "The reference was calculated at its measured structure.", "The remaining notes are on the crystal's structure and ground state.", "The gap in r²SCAN is typically 20 to 30% too narrow, by our tests."], "caution": "The crystal's structure or ground state is in some doubt; see the notes after the results.", "structure": {"cell": {"a": 5.679, "c": 8.428}, "sites": [["Pb", "4b", 0, 0.5, 0], ["Zr", "2a", 0, 0, 0.2235], ["Ti", "2a", 0, 0, 0.7208], ["O", "2a", 0, 0, 0.4527], ["O", "2a", 0, 0, 0.9351], ["O", "8c", 0.2427, 0.2427, 0.6829]], "relaxed_in": "r²SCAN", "starting_structure": "an ordered model of a disordered alloy, made by putting other elements into a structure from the Materials Project or the Crystallography Open Database and relaxing it with the learned potential PET-OMat"}, "values": {"binding_energy_from_the_valence_band_top_eV": 179.52, "binding_energy_shift_eV": 0.72, "initial_state_part_eV": -1.24, "screening_part_eV": 1.96, "counted_from": "the valence band's top", "reference_counted_from": "the Fermi level"}, "ground_state": {"method": "r²SCAN", "program": "our DFT code", "energy_above_hull_meV_per_atom": 31, "magnetic_order": "none"}, "notes_on_the_results": {"notes": ["The remaining notes are on the crystal's structure and ground state.", "Another structure of this formula, one from the Materials Project in space group P4mm, lies 10 meV per atom below the crystal."]}, "run_times": {"this_property": ["Our DFT code, r²SCAN DFPT permittivity and Born charges with their ground state (10 atoms, 5×5×5 k-mesh, 5×5×5 k-mesh for the density and further k-points of its own for the field's response): 9 s on 16 vCPUs (AMD EPYC).", "pydefect, image-charge correction: 1 s on 4 vCPUs (Intel Xeon).", "Its runs, timed or not, include those on its reference."]}}